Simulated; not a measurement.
{"formula": "Pt6Zn8Ga", "space_group": "R-3", "property": "optical response and colour of a metal", "method": {"name": "r²SCAN", "program": "dft", "known_error": "In our tests on 21 metals, its reflectance near 633 nm missed the measured one by 4 percentage points in the median, but by 19 to 28 in copper, TiN and AuAl₂, and in an earlier test by 38 in VN."}, "notes": ["The spectrum is that of independent particles, without local fields or spin–orbit coupling. The free electrons' damping isn't calculated, but taken as 0.1 eV. The transitions between bands are smeared by 0.1 eV, and their lifetimes, which would smooth peaks and dips, are left out.", "A reflectance is a flat surface's at normal incidence, and the colour is that of its mirror reflection in daylight. They and ε are means over polarisations. The film is free-standing and has that mean ε, and the sunlight is AM1.5G. The sphere is far smaller than the wavelength, and a value for a range is a mean over photon energy. The dip is the lowest clear local minimum from 390 to 750 nm, and its place is only rough.", "The lowest plasmon is taken as the first energy at which ε₁ rises through zero with an ε₂ under 2, or under 5 if that zero is sharp. The strongest peak of energy loss can lie far higher. Over 8 eV ε₁ often grazes zero, so the plasmon can be many eV wide, and another zero could have counted. Its energy hasn't been tested against measurement."], "values": {"unscreened_plasma_energy_of_free_electrons_eV": 5.96, "least_unscreened_plasma_energy_over_polarisations_eV": 5.63, "polarisation_of_plasmon_and_onset": "none, as they are those of the mean ε", "lowest_plasmon_eV": 13.2, "interband_onset_eV": null, "reflectance_percent": {"450 nm": 59, "550 nm": 54, "633 nm": 65, "650 nm": 69}, "permittivity_at_633_nm": {"ε1": -8.3, "ε2": 9.3}, "dip_in_reflectance": {"wavelength_nm": 530, "reflectance_percent": 54}, "interband_ε2": {"0.5 eV": 70, "0.75 eV": 55, "1 eV": 37, "1.25 eV": 25, "1.5 eV": 14, "2 eV": 9.1, "3 eV": 8.9, "5 eV": 5.1}, "plasmonic_quality_−ε1/ε2_at_633_nm": 0.89, "colour_CIELAB": {"L*": 80, "a*": 5, "b*": -2, "C*": 5}, "sunlight_absorbed_by_an_opaque_piece_percent": 28, "daylight_through_a_10_nm_film_percent": 34, "width_of_hyperbolic_range_eV": 0.0, "absorption_of_a_small_sphere_in_water_um2_per_um3": {"400 to 700 nm": 22, "700 to 1350 nm": 3.0}, "mean_interband_ε2_from_800_to_2500_nm": 39}, "structure": {"cell": {"a": 7.333, "c": 15.54}, "sites": [["Pt", "18f", 0.0005, 0.3305, 0.0517], ["Zn", "6c", 0, 0, 0.3326], ["Zn", "18f", 0.0008, 0.3393, 0.8801], ["Ga", "3a", 0, 0, 0]], "relaxed_in": "r²SCAN", "starting_structure": "a calculated one from the Alexandria database"}, "ground_state": {"method": "r²SCAN", "program": "dft", "energy_above_hull_meV_per_atom": 85, "magnetic_order": "none"}, "notes_on_the_results": {"notes": ["The free electrons' plasma energy is 5.96 eV (6.1 across c and 5.6 along c). The mean ε₁ first rises through zero at 5.38 eV, but with an ε₂ of 4.7 that is too damped to count as a plasmon. With such a loss a zero counts only if its width is under a fifth of its energy, and this one's width is 4.70 eV. The lowest zero that is sharp, or has little loss, is the plasmon at 13.20 eV.", "Up to 8 eV, the mean ε₂ of the transitions between bands has a local peak of 13 at 2.4 eV. It is already over 1 at 0.3 eV, the lowest energy that is looked at, so no onset is given. A clear window, in which it stays under 1 just above the plasmon, is looked for only where the plasmon lies under 5 eV.", "At 633 nm, depending on the polarisation, it reflects 64% across c and 67% along c, a contrast of 3 points.", "The absorption of a small sphere of it in water has no strong, clear peak between 0.5 and 5 eV, but rises to 80 μm² per μm³ by 5 eV. The sphere's plasmon needs ε₁ near −3.5 and a small ε₂.", "From 6.09 eV to 6.66 eV, ε₁ is negative for one polarisation and positive for another, and that is the widest of several such stretches. But to count as hyperbolic it has to be larger in size than ε₂ in both, and no such range is 0.05 eV wide. Within that stretch it comes nearest at 6.40 eV, where ε is −0.38 + 4.2i across c and 0.50 + 4.3i along c."]}, "run_times": {"this_property": ["r²SCAN single point with independent-particle optics (15 atoms, 324 k-points, 215 bands, k·p interpolation between the k-points): 1.8 min on 16 vCPUs (Intel Xeon)."]}}